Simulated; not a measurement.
{"formula": "DyMnGa", "space_group": "P-62m", "property": "magnetic ground state among collinear orders", "method": {"name": "r²SCAN", "program": "our DFT code", "known_error": "On metals of V to Ni other than oxides and halides in our tests, it told rightly whether a magnet has a net moment or is an antiferromagnet in 82 of 96, made strong magnets' net moments 14% too large on average, and gave moments to 13 of 22 that have no magnetic order. Its competing phases and elements may have used one too. Put on one zero, their energies agreed within 0.13 meV per atom in nine of ten, but about one magnetic run in fifty ended in another state."}, "notes": ["The moments are spins alone, and a site's is that within a sphere whose radius is about 0.4 of its atom's shortest bond.", "A label such as Ga1 counts that element's sites, in the structure's order.", "Dy is calculated as trivalent, with its 4f electrons held in the core, so their moment and levels are left out. Its PAW file is pslibrary's, regenerated with an added f projector that was set by agreement with VASP.", "r²SCAN can give a metal moments that are too large, or that the real one lacks, and can choose the wrong order.", "r²SCAN's large moments on Mn made several metals' volumes over 5% too large in our tests."], "caution": "Some of these results are doubtful; see the notes after them.", "values": {"magnetic_order_without_4f_moments": "antiferromagnetic", "kind_of_order_is_decided_in_this_method": false, "net_moment_without_4f_moments_μB_per_formula_unit": 0.0, "site_moments_without_4f_moments_μB": {"Dy": [0.05, -0.05, 0.0], "Mn": [3.99, -3.99], "Ga1": [0.04, -0.04], "Ga2": [0.11, -0.11, 0.0]}, "list_of_orders": [{"order": "the ground state's order (spins opposed in 2/3 of the Mn–Mn pairs at 2.97 Å, none at 4.18 Å, 1/3 at 4.79 Å and 2/3 at 7.12 Å)", "energy_meV_per_magnetic_atom": -165}, {"order": "spins opposed in 2/3 of the Mn–Mn pairs at 2.97 Å, none at 4.18 Å, 2/3 at 4.79 Å and none at 7.12 Å", "energy_meV_per_magnetic_atom": -145}, {"order": "spins opposed in 2/3 of the Mn–Mn pairs at 2.97 Å, all at 4.18 Å, 2/3 at 4.79 Å and none at 7.12 Å", "energy_meV_per_magnetic_atom": -120}, {"order": "spins opposed in 2/3 of the Mn–Mn pairs at 2.97 Å, all at 4.18 Å, 1/3 at 4.79 Å and 2/3 at 7.12 Å", "energy_meV_per_magnetic_atom": -110}, {"order": "parallel spins", "energy_meV_per_magnetic_atom": 0}]}, "structure": {"cell": {"a": 7.037, "c": 4.272}, "sites": [["Dy", "3f", 0.4234, 0, 0], ["Mn", "3g", 0.7669, 0, 0.5], ["Ga", "1a", 0, 0, 0], ["Ga", "2d", "1/3", "2/3", 0.5]], "relaxed_in": "r²SCAN", "starting_structure": "a calculated one from the Materials Project"}, "ground_state": {"method": "r²SCAN", "program": "our DFT code", "energy_above_hull_meV_per_atom": 0}, "notes_on_the_results": {"notes": ["By their coarse meshes of k-points, the list's energies can be several meV off.", "The magnetic order is undecided, since the lowest states are too close to rank with confidence. One of them has a net moment of 1.5 μB per formula unit, and the values are for another. Spins are opposed in 2/3 of the Mn–Mn pairs at 2.84 Å. The spins form (100) layers 1.4 to 3.3 Å apart, three up and three down.", "This is the lowest state found from nine collinear starts. The list's distances and energies, per Mn, are from rougher runs with fewer k-points, on the structure relaxed from parallel spins. With the two compared states relaxed and with the full k-points, this state lies 184 meV per Mn below parallel spins. The list leaves out further states, from −108 up.", "By our own fit to the orders' energies, the Mn–Mn pairs at 2.97 Å favour opposed spins, yet this order has 1/3 of them parallel. So a non-collinear order, which this search leaves out, is likely to be lower.", "In its magnetic order, a distortion shifts atoms by up to 0.03 Å, which is averaged out in the structure that is given."]}}